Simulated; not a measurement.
{"formula": "TlGd(PO4)2", "space_group": "I-4m2", "property": "Bader charges", "method": {"name": "r²SCAN, with Bader's analysis of the density", "program": "our DFT code", "known_error": "In our tests on over 100 crystals, our DFT code's and VASP's mean charges of an element differed by 0.01 e in the median, and by about 0.3 e at most, in perchlorates, where our DFT code's match a calculation with all the electrons."}, "notes": ["A Bader charge is not an oxidation state: in a salt it's usually smaller, and in an alloy it also counts how the atoms share the space.", "Our own script averages the atoms' charges, and gives any maximum of the density on a bond between two like atoms of a non-metal or metalloid to those atoms.", "The values leave out spin–orbit coupling.", "The remaining notes are on the crystal's structure and ground state.", "The gap in r²SCAN is typically 20 to 30% too narrow, by our tests.", "r²SCAN can choose the wrong magnetic order, or give one to a crystal that really has none."], "caution": "The crystal's structure or ground state is in some doubt; see the notes after the results.", "structure": {"cell": {"a": 6.972, "c": 6.039}, "sites": [["Tl", "2a", 0, 0, 0], ["Gd", "2c", 0, 0.5, 0.25], ["P", "2b", 0, 0, 0.5], ["P", "2d", 0, 0.5, 0.75], ["O", "8i", 0.1727, 0, 0.6607], ["O", "8i", 0.3274, 0, 0.0899]], "relaxed_in": "r²SCAN", "starting_structure": "a calculated one, made by putting other elements into a structure from the Materials Project or the Crystallography Open Database and relaxing it with the learned potential PET-OMat"}, "values": {"mean_charges_e": {"Tl": 1.88, "Gd": 2.28, "P": 3.87, "O": -1.49}, "mean_basin_volumes_Å3": {"Tl": 14.2, "Gd": 13.5, "P": 2.8, "O": 14.2}}, "ground_state": {"method": "r²SCAN", "program": "our DFT code", "energy_above_hull_meV_per_atom": 26, "magnetic_order": "ferromagnetic", "kind_of_order_is_decided_in_this_method": false}, "notes_on_the_results": {"notes": ["The remaining notes are on the crystal's structure and ground state.", "The magnetic order is undecided, since the lowest states are too close to rank with confidence."]}, "run_times": {"this_property": ["Our DFT code, r²SCAN single point with Bader charges (12 atoms, 256 k-points, spin-polarised): 46 s on 4 vCPUs (AMD EPYC)."]}}